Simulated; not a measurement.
{"series": "CH3N(CH3)CH2C(CH3)O* → CH3N(CH3)CH2C(CH2)O* + H*, on the clean faces of conductors", "what_changes": "the face", "about": "These values are gathered from the members' own records, and the series may have further members that aren't given here. A pair of members is compared in the methods that have both. The methods disagree on it if two put it in opposite orders, each by more than any stated margin, and it's otherwise too close to tell if one is within that margin. Signs are counted likewise. A percentage is null where the mean size is within the margin. Agreement between methods doesn't show that they're right.", "quantities": [{"quantity": "the reaction's energy, in eV", "methods_and_checks": ["Plane-wave PAW DFT. rev-vdW-DF2 made the structures and vibrations, from starts that learned potentials proposed, and r²SCAN+rVV10, optB88-vdW and RPBE are single points on those structures. optB88-vdW is close kin to rev-vdW-DF2, so their agreement shows little, and RPBE has no dispersion, so it binds large fragments too weakly. A star marks what is adsorbed. Each fragment is alone in its cell on a clean face, where a film that grows is crowded and rough. Energies are electronic, with no zero-point energy unless they say so. Against 9 binding energies of H, O and small molecules on Ru, Rh and Ir, derived from measurements, the mean absolute error was 0.33 eV (29% of the mean size) in rev-vdW-DF2, 0.49 (43%) in r²SCAN+rVV10, 0.33 (29%) in optB88-vdW and 0.29 (25%) in RPBE. In rev-vdW-DF2, all of them were too strong. RPBE's error is mostly that of NH₃ and two alkanes, which it binds too weakly or not at all. In rev-vdW-DF2, 7 differences between them of over 0.2 eV (0.61 on average) were 25% off, and 100% had the right sign. So rev-vdW-DF2 missed our pass mark (0.2 eV and 25%, with differences under 50% off and 85% right in sign). Trends between faces are barely tested. No measured case had a halogen, a precursor or a large ligand, or was on Mo or a compound."], "members": [{"member": "Cu(111)", "rev-vdW-DF2": 0.19, "r²SCAN+rVV10": -0.13, "optB88-vdW": 0.3, "RPBE": 0.68}, {"member": "NiSi(010)", "rev-vdW-DF2": 0.51, "r²SCAN+rVV10": 0.44, "optB88-vdW": 0.52, "RPBE": 0.65}, {"member": "δ-Ni₂Si(100)", "rev-vdW-DF2": -0.14, "r²SCAN+rVV10": -0.18, "optB88-vdW": -0.07, "RPBE": 0.12}], "agreement": {"margin": 0.05, "all methods but RPBE": {"on_each_member's_sign": {"agree": 2, "disagree": 1}, "on_each_pair's_order": {"agree": 2, "disagree": 0, "too_close_to_tell": 1}}, "all methods": {"on_each_member's_sign": {"agree": 1, "disagree": 2}, "on_each_pair's_order": {"agree": 1, "disagree": 0, "too_close_to_tell": 2}}, "r²SCAN+rVV10 against rev-vdW-DF2": {"on_each_member's_sign": {"agree": 2, "disagree": 1}, "on_each_pair's_order": {"agree": 2, "disagree": 0, "too_close_to_tell": 1}, "mean_difference": -0.143, "mean_absolute_difference_as_percent_of_the_mean_size": 51.2, "mean_absolute_difference_in_changes_between_members_as_percent_of_their_mean_size": 43.1}, "optB88-vdW against rev-vdW-DF2": {"on_each_member's_sign": {"agree": 3, "disagree": 0}, "on_each_pair's_order": {"agree": 3, "disagree": 0}, "mean_difference": 0.0633, "mean_absolute_difference_as_percent_of_the_mean_size": 22.6, "mean_absolute_difference_in_changes_between_members_as_percent_of_their_mean_size": 15.4}, "RPBE against rev-vdW-DF2": {"on_each_member's_sign": {"agree": 2, "disagree": 1}, "on_each_pair's_order": {"agree": 2, "disagree": 0, "too_close_to_tell": 1}, "mean_difference": 0.297, "mean_absolute_difference_as_percent_of_the_mean_size": 106.0, "mean_absolute_difference_in_changes_between_members_as_percent_of_their_mean_size": 53.8}}}, {"quantity": "the barrier, as the rise from the reactants to the highest of them, the top and the products, in eV", "methods_and_checks": ["Plane-wave PAW DFT. rev-vdW-DF2 made the structures and vibrations, from starts that learned potentials proposed, and r²SCAN+rVV10, optB88-vdW and RPBE are single points on those structures. optB88-vdW is close kin to rev-vdW-DF2, so their agreement shows little, and RPBE has no dispersion, so it binds large fragments too weakly. A star marks what is adsorbed. Each fragment is alone in its cell on a clean face, where a film that grows is crowded and rough. Energies are electronic, with no zero-point energy unless they say so. Against 15 barriers of small molecules on Ru, Rh, Ir and NiAl, derived from measurements (three are those of functionals that match molecular beams, one of them RPBE), the mean absolute error was 0.41 eV (46% of the mean size) in rev-vdW-DF2, 0.50 (55%) in r²SCAN+rVV10, 0.35 (39%) in optB88-vdW and 0.16 (18%) in RPBE. On average rev-vdW-DF2 put the 7 from the gas 0.56 eV (77%) too low, the 5 splittings on the surface 0.29 eV (31%) too low and the 3 recombinations 0.28 eV (22%) too high. In rev-vdW-DF2, 29 differences between them of over 0.2 eV (0.87 on average) were 58% off, and 86% had the right sign. So rev-vdW-DF2 missed our pass mark (0.2 eV and 25%, with differences under 50% off and 85% right in sign). RPBE met it. Trends between faces are barely tested. No measured case had a halogen, a precursor or a large ligand, or was on Mo or a silicide."], "members": [{"member": "Cu(111)", "rev-vdW-DF2": 0.92, "r²SCAN+rVV10": 0.84, "optB88-vdW": 0.97, "RPBE": 1.22}, {"member": "NiSi(010)", "rev-vdW-DF2": 1.28, "r²SCAN+rVV10": 1.36, "optB88-vdW": 1.35, "RPBE": 1.4}, {"member": "δ-Ni₂Si(100)", "rev-vdW-DF2": 0.42, "r²SCAN+rVV10": 0.36, "optB88-vdW": 0.53, "RPBE": 0.71}], "agreement": {"margin": 0.05, "all methods but RPBE": {"on_each_member's_sign": {"agree": 3, "disagree": 0}, "on_each_pair's_order": {"agree": 3, "disagree": 0}}, "all methods": {"on_each_member's_sign": {"agree": 3, "disagree": 0}, "on_each_pair's_order": {"agree": 3, "disagree": 0}}, "r²SCAN+rVV10 against rev-vdW-DF2": {"on_each_member's_sign": {"agree": 3, "disagree": 0}, "on_each_pair's_order": {"agree": 3, "disagree": 0}, "mean_difference": -0.02, "mean_absolute_difference_as_percent_of_the_mean_size": 8.4, "mean_absolute_difference_in_changes_between_members_as_percent_of_their_mean_size": 18.6}, "optB88-vdW against rev-vdW-DF2": {"on_each_member's_sign": {"agree": 3, "disagree": 0}, "on_each_pair's_order": {"agree": 3, "disagree": 0}, "mean_difference": 0.0767, "mean_absolute_difference_as_percent_of_the_mean_size": 8.8, "mean_absolute_difference_in_changes_between_members_as_percent_of_their_mean_size": 7.0}, "RPBE against rev-vdW-DF2": {"on_each_member's_sign": {"agree": 3, "disagree": 0}, "on_each_pair's_order": {"agree": 3, "disagree": 0}, "mean_difference": 0.237, "mean_absolute_difference_as_percent_of_the_mean_size": 27.1, "mean_absolute_difference_in_changes_between_members_as_percent_of_their_mean_size": 20.9}}}]}